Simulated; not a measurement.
{"formula": "KNaNp2Br8", "space_group": "P-1", "property": "Mössbauer parameters", "of": {"nucleus": "237Np"}, "method": {"name": "r²SCAN", "program": "dft", "known_error": "In our tests its isomer shifts missed 6 measured ones by 6 mm/s on average, of a range of 92."}, "notes": ["The parameters are for atoms at rest. They are calculated with harder PAW data than usual. Velocities are for the γ ray of 59.54 keV. They are calculated without the U, on the structure and in the magnetic order that r²SCAN+U gave. The coupling is eQVzz, for the ground level's tabulated quadrupole moment Q of +3886 mb (Stone, IAEA, INDC(NDS)-0833, 2021).", "The isomer shift is against NpAl₂, from the density at the nucleus by a straight line that is fitted to the measured shifts of 6 sites. So few sites, of which only one is in a metal, make the known error itself unsure. The one of Np(VI) was missed by 16 mm/s when it was left out of the fit. We haven't compared this nucleus's calculated couplings with measured ones.", "Spin–orbit coupling is left out, which can move the gradients at and beside Np. In our tests it moved some heavy elements' by next to nothing, and Bi's in Bi₂Se₃ by over half.", "The gradients are those of the magnetic state, whose order, uneven filling of the orbitals or slight distortion can give a site a gradient or an asymmetry that the structure's symmetry forbids.", "The remaining notes are on the crystal's structure and ground state.", "The ground state's moments on neptunium are the spins alone, without the orbital moments that spin–orbit coupling brings. The real moments on neptunium, and their order, may be quite different, or they may vanish.", "With spin–orbit coupling a gap in r²SCAN+U is usually too narrow, so it needn't be nearer the real one than the gap without.", "r²SCAN+U can choose the wrong magnetic order, or give one to a crystal that really has none."], "caution": "The crystal's structure or ground state is in some doubt; see the notes after the results.", "structure": {"cell": {"a": 6.866, "b": 7.215, "c": 8.987, "alpha": 90.63, "beta": 90.87, "gamma": 92.98}, "sites": [["K", "1a", 0, 0, 0], ["Na", "1b", 0, 0, 0.5], ["Np", "2i", 0.4998, 0.4997, 0.2549], ["Br", "2i", 0.2507, 0.1714, 0.2735], ["Br", "2i", 0.2533, 0.1692, 0.7355], ["Br", "2i", 0.2693, 0.6503, 0.4988], ["Br", "2i", 0.2752, 0.6378, 0.9986]], "relaxed_in": "r²SCAN+U (U = 1 eV on Np)", "starting_structure": "a calculated one from the Alexandria database"}, "values": {"sites": {"Np": {"isomer_shift_mm_per_s": 30, "quadrupole_coupling_mm_per_s": null}}}, "ground_state": {"method": "r²SCAN+U", "program": "dft", "energy_above_hull_meV_per_atom": 57, "magnetic_order": "ferromagnetic", "kind_of_order_is_decided_in_this_method": false}, "notes_on_the_results": {"notes": ["At Np the calculation gives a quadrupole coupling eQVzz of +42.44 mm/s, from Vzz = +21.7 at 88° to its shortest bond (to Br) and η = 0.91, with Vzz in 10²¹ V/m².", "No quadrupole coupling is given as a value, since the f shell may be partly filled, and this calculation can't be relied on for which of its orbitals are filled.", "No hyperfine field is given, since at Np it usually comes mostly from the 5f electrons' orbital moment, which needs spin–orbit coupling.", "The remaining notes are on the crystal's structure and ground state.", "The magnetic order is undecided, since the lowest states are too close to rank with confidence.", "The gap depends on the order: in r²SCAN+U and on the same k-points, another state, with opposed spins and no net moment, has a gap that is 0.06 eV wider.", "The electrons with a U may settle in several states, and this is the lowest that a search found in this cell. An order of f orbitals can distort a crystal far more here than it really does."]}, "run_times": {"this_property": ["r²SCAN single point (12 atoms, 24 k-points, spin-polarised): 65 s on 4 vCPUs (Intel Xeon).", "r²SCAN single point (12 atoms, 90 k-points, spin-polarised): 58 s on 16 vCPUs (Intel Xeon).", "r²SCAN single point with electric field gradients (12 atoms, 90 k-points, spin-polarised, 800 eV cutoff): 2.8 min on 16 vCPUs (Intel Xeon).", "Together these used 64 vCPU-minutes."]}}